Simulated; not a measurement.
{"title": "SiH₃CH₃(g) → SiH₂CH₃* + H*, at two neighbouring atoms of a step's edge (bare Si and bare Si) on otherwise H-covered 4H-SiC(000-1) with bilayer steps", "sort": "dissociative adsorption", "process": "epitaxy on 4H-SiC from the vapour, or its doping, pretreatment or contamination", "equation": "SiH₃CH₃(g) → SiH₂CH₃* + H*", "surface": "H-covered 4H-SiC(000-1) with bilayer steps: the face that ends in C, with a strip of the top bilayer, four zigzag chains wide, that runs along ⟨11-20⟩ and repeats every eight. The slab is two atomic layers thinner between the strips. The site is at the edge that ends in atoms with one dangling bond each. At the other edge, a top atom of Si is bonded to the lower terrace, and one of C bears two H. The terraces are far narrower than an off-axis wafer's, and only one of the polytype's two sorts of bilayer is on top. Each dangling bond bears H, except at the reacting site. The site is two neighbouring atoms of a step's edge (Si and Si), which are bare. What it costs to uncover a site isn't counted. In the equation, * marks a group on the surface.", "molecules": ["methylsilane"], "series": [{"series": "dissociative adsorption, as the face changes (reaction: SiH₃CH₃(g) → SiH₂CH₃* + H*; crystal: 4H-SiC; cover of the other sites: H)", "what_changes": "the face", "here": "(000-1) with bilayer steps, at two neighbouring atoms of a step's edge (bare Si and bare Si)"}, {"series": "dissociative adsorption, as the reaction changes (crystal: 4H-SiC; face: (000-1) with bilayer steps; cover of the other sites: H; at two neighbouring atoms of a step's edge (bare Si and bare Si))", "what_changes": "the reaction", "here": "SiH₃CH₃(g) → SiH₂CH₃* + H*"}, {"series": "dissociative adsorption, as the site changes (reaction: SiH₃CH₃(g) → SiH₂CH₃* + H*; crystal: 4H-SiC; face: (000-1) with bilayer steps; cover of the other sites: H)", "what_changes": "the site", "here": "at two neighbouring atoms of a step's edge (bare Si and bare Si)"}], "method": {"slab": "The slab has 6 atomic layers, and was built at the bulk's r²SCAN+rVV10 lattice constants. Its lowest two layers are held, as is the underside's ending of H. The top's reconstruction and cover were chosen, and weren't tested against others. For this record DFT relaxed all but the 96 held atoms of the slab's 230 (Si₈₀C₈₀H₇₀), in a periodic cell of 12.30 by 21.30 Å at 90° (2.62 nm²) that is 25 Å high.", "dft": "Plane-wave PAW DFT in our DFT code, with a cutoff of 510 eV (around which the plane waves fade out), the single k-point (0.25, 0.25), Gaussian smearing of 0.02 eV and a dipole correction. Each gas is one molecule in a box, at the same cutoff. Structures were converged on r²SCAN+rVV10's own forces, to 0.03 eV/Å unless a doubt says otherwise, by our optimiser, in which a learned potential only chooses the next point. Each energy is then a single point with a search for lower electronic states, magnetic ones included. The values in HSE06-D3(BJ), rev-vdW-DF2, RPBE and ωB97M-V are such single points on r²SCAN+rVV10's structures, and not those methods' own minima or saddles. RPBE has no dispersion term, so can put a state that dispersion binds, as it does a large adsorbed molecule, far too high.", "search": "Paths were searched with the potential PET-MAD (PET-MAD-S 1.6, learned from r²SCAN without spin), with D3(BJ) added. From 2 choices of reacting atoms it relaxed 111 poses with the bonds half made, tried to climb from 16 of them to saddles, and drove the bonds from 10 other starts, and found 10 paths, repeats included. 2 of the lowest paths were then tried in DFT. The record gives one that runs downhill from the gas if there is one, and otherwise the lowest, preferring those without side reactions. Each saddle has a negative curvature in DFT, and was followed down on both sides. A lower path, or another reaction altogether, may exist. Any barrier between the gas and the path's start wasn't searched for in DFT.", "zero_point_terms": "They are harmonic, from the vibrations of 18 atoms at and around the reacting bonds, with all the others held. Each is for r²SCAN+rVV10's own states, and needn't suit a method whose value is between others.", "warnings": "The optimiser's points go through the program's interface for dynamics, which can warn of a trajectory's energy whenever the search jumps to an unrelated structure. A real change of electronic state at a given structure shows against its single point, and is then listed as a doubt."}, "known_errors": ["This sort of step missed our check against measurements. Against 3 measured activation energies of hydrides' and HCl's sticking on Si(001) and Ge(001), with zero-point terms added and the lowest of our mechanisms for each, r²SCAN+rVV10 was off by 0.33 eV on average (98% of their mean size), and too low in each. On the same structures the error was 0.26 eV (77%) in HSE06-D3(BJ), 0.21 eV (62%) in rev-vdW-DF2, 0.19 eV (57%) in RPBE. An apparent activation energy of sticking is only a rough measure of the saddle's energy from the gas.", "In 94 random steps of this kind, a second search with two to four times the tries found a path more than 0.1 eV lower, or one with no barrier, in 6, where barriers averaged 1.0 eV. Six slower ones hadn't ended, and neither search can find a mechanism that wasn't among its routes.", "On our structures, mostly of non-metals, VASP's single points repeated 133 of r²SCAN+rVV10's barriers to 0.008 eV on average (1% of their mean size), and 159 reaction energies to 0.012 eV (1%). A finer k-mesh moved such values by under 0.01 eV on average (under 1%), and by 0.17 eV at most.", "Energies are electronic ones, extrapolated to no smearing, with no zero-point, thermal or entropy terms and no spin–orbit coupling. They hold for this slab and coverage, and the slab's size wasn't varied for this case."], "doubts": ["Some of these results are doubtful; see the notes after them."], "reacting_bonds": {"site_and_mechanism": "SiH₂CH₃ goes to a surface Si atom and H to the other", "bonds_to_form": ["Si231–Si18", "H236–Si19"], "bonds_to_break": ["Si231–H236"]}, "outcome": "One saddle was found on the path.", "values": [{"quantity": "barrier", "definition": "The energy of the saddle less that of the path's start.", "eV": {"r²SCAN+rVV10": 0.08, "HSE06-D3(BJ)": 0.03, "rev-vdW-DF2": -0.05, "RPBE": 0.18, "ωB97M-V": 0.14}, "agreement": "The slab's 4 methods with dispersion disagree on the sign, and span 0.19 eV.", "zero_point_term_to_add_eV": {"r²SCAN+rVV10": -0.03}}, {"quantity": "saddle's energy from the gas", "definition": "The energy of the saddle less that of the reactants apart. It's negative where the saddle lies below the gas's level.", "eV": {"r²SCAN+rVV10": -0.19, "HSE06-D3(BJ)": -0.36, "rev-vdW-DF2": -0.34, "RPBE": 0.29, "ωB97M-V": -0.18}, "agreement": "The slab's 4 methods with dispersion agree on the sign, and span 0.18 eV, or 95% of r²SCAN+rVV10's value. RPBE, without dispersion, has the opposite sign to r²SCAN+rVV10.", "zero_point_term_to_add_eV": {"r²SCAN+rVV10": -0.01}}, {"quantity": "reverse barrier", "definition": "The energy of the saddle less that of the path's end.", "eV": {"r²SCAN+rVV10": 2.72, "HSE06-D3(BJ)": 2.92, "rev-vdW-DF2": 2.59, "RPBE": 2.48, "ωB97M-V": 3.2}, "agreement": "The slab's 4 methods with dispersion span 0.61 eV, or 22% of r²SCAN+rVV10's value.", "zero_point_term_to_add_eV": {"r²SCAN+rVV10": -0.09}}, {"quantity": "largest rise", "definition": "Each method's own largest rise from one state to a later one, between the reactants and the products, among the states that it calculated. In r²SCAN+rVV10 it's from the path's start to the saddle.", "eV": {"r²SCAN+rVV10": 0.08, "HSE06-D3(BJ)": 0.03, "rev-vdW-DF2": 0.0, "RPBE": 0.29, "ωB97M-V": 0.14}, "agreement": "The slab's 4 methods with dispersion span 0.14 eV.", "zero_point_term_to_add_eV": {"r²SCAN+rVV10": -0.03}}, {"quantity": "adsorption energy", "definition": "The energy of the path's start less that of the reactants apart. It's negative where the gas binds, before it reacts. Only places near the reacting sites were searched.", "eV": {"r²SCAN+rVV10": -0.26, "HSE06-D3(BJ)": -0.39, "rev-vdW-DF2": -0.28, "RPBE": 0.11, "ωB97M-V": -0.32}, "agreement": "The slab's 4 methods with dispersion agree on the sign, and span 0.13 eV, or 50% of r²SCAN+rVV10's value. RPBE, without dispersion, has the opposite sign to r²SCAN+rVV10.", "zero_point_term_to_add_eV": {"r²SCAN+rVV10": 0.02}}, {"quantity": "reaction energy", "definition": "The energy of the path's end less that of the reactants apart. It's negative where the step releases energy. The product is the minimum in which this path ends, and may not be the lowest.", "eV": {"r²SCAN+rVV10": -2.91, "HSE06-D3(BJ)": -3.28, "rev-vdW-DF2": -2.93, "RPBE": -2.19, "ωB97M-V": -3.39}, "agreement": "The slab's 4 methods with dispersion agree on the sign, and span 0.48 eV, or 16% of r²SCAN+rVV10's value. RPBE, without dispersion, has the same sign as r²SCAN+rVV10.", "zero_point_term_to_add_eV": {"r²SCAN+rVV10": 0.09}}], "rate_constants": {"about": "log₁₀ of rates in s⁻¹ over one saddle at one site, by harmonic transition-state theory. Each takes its method's energies, and r²SCAN+rVV10's quantum vibrations of the atoms that the zero-point terms cover, with those under 50 cm⁻¹ raised to that. The spread is that of the methods with dispersion. It isn't the whole error, since tunnelling, other paths, anharmonic motion and the other atoms' entropy are left out. None is given where a barrier is too low for the theory, or from a molecule that the method binds by under 3kT. They haven't been checked against measurements, and aren't rates of growth or etching.", "tables": [{"of": "From the gas over the saddle. It's for a free site and an ideal gas at 1 Torr, and holds while adsorbed molecules mostly desorb again. None is given where they would mostly fill the site.", "rates": [{"celsius": 1100, "log10_per_second": {"r²SCAN+rVV10": 3.0, "HSE06-D3(BJ)": 3.6, "rev-vdW-DF2": 3.6, "RPBE": 1.2, "ωB97M-V": 3.0}, "spread_in_decades": 0.6}, {"celsius": 1350, "log10_per_second": {"r²SCAN+rVV10": 3.0, "HSE06-D3(BJ)": 3.6, "rev-vdW-DF2": 3.5, "RPBE": 1.5, "ωB97M-V": 3.0}, "spread_in_decades": 0.6}, {"celsius": 1600, "log10_per_second": {"r²SCAN+rVV10": 3.1, "HSE06-D3(BJ)": 3.5, "rev-vdW-DF2": 3.5, "RPBE": 1.8, "ωB97M-V": 3.1}, "spread_in_decades": 0.4}]}, {"of": "Backwards from the path's end over the saddle.", "rates": [{"celsius": 1100, "log10_per_second": {"r²SCAN+rVV10": 4.1, "HSE06-D3(BJ)": 3.4, "rev-vdW-DF2": 4.6, "RPBE": 5.0, "ωB97M-V": 2.3}, "spread_in_decades": 2.3}, {"celsius": 1350, "log10_per_second": {"r²SCAN+rVV10": 5.6, "HSE06-D3(BJ)": 5.0, "rev-vdW-DF2": 6.0, "RPBE": 6.4, "ωB97M-V": 4.1}, "spread_in_decades": 1.9}, {"celsius": 1600, "log10_per_second": {"r²SCAN+rVV10": 6.7, "HSE06-D3(BJ)": 6.2, "rev-vdW-DF2": 7.1, "RPBE": 7.4, "ωB97M-V": 5.4}, "spread_in_decades": 1.7}]}]}, "notes": ["In the potential, 2 of the 10 paths that were found reached the product with no saddle.", "rev-vdW-DF2's values are less sure, since the program warned of the path's start (changed order).", "RPBE's values are less sure, since the program warned of the surface before the step and the path's start (changed order)."], "states": {"about": "All of these are r²SCAN+rVV10's, unless a key names another method. An atom's number is its place in the cell, and a bonded neighbour is any atom within about 1.3 times the sum of the covalent radii, which at a saddle can be a mere contact. Energies count from the surface before the step, with any arriving gas far away. An imaginary wavenumber is from DFT's curvature along a direction that the optimiser's model gave, so its size is a lower limit. Stiff vibrations are the harmonic ones above 1300 cm⁻¹, of the atoms around the reacting bonds alone. Atoms' moments are Hirshfeld's. A slab's gap and edges are those of the whole thin slab at its k-points, surface states and underside included, so they aren't the material's own. Those points omit Γ, so they can overstate even the slab's gap, and serve only to compare states. Where a molecule has no bound empty level, its LUMO is a state of its box. The dipole is the whole cell's, and is positive where its positive end is on top.", "in_order": [{"state": "the surface before the step", "is": "a minimum", "stiff_vibrations_per_cm": [3013, 3014, 3021], "bonded_neighbours_Å": {"Si18": "C1 1.87, C2 1.87, C46 1.88", "Si19": "C3 1.87, C2 1.87, C47 1.88"}, "bader_charges_e": {"Si18": 2.15, "Si19": 2.15}, "moments_muB": {"cell": 2.0, "Si19": 0.6, "Si18": 0.6, "C2": 0.11}, "gap_eV": {"r²SCAN+rVV10": 1.71, "HSE06-D3(BJ)": 2.13}, "band_edges_from_the_vacuum_eV": {"r²SCAN+rVV10": {"highest_filled": -3.64, "lowest_empty": -1.94}, "HSE06-D3(BJ)": {"highest_filled": -3.94, "lowest_empty": -1.81}}, "dipole_e_Å": 2.48}, {"state": "the arriving gas", "is": "a molecule of SiCH₆", "lengths_Å": {"Si231–H236": 1.48}, "stiff_vibrations_per_cm": [1457, 1458, 2216, 2217, 2221, 3039, 3117, 3118], "bonded_neighbours_Å": {"Si231": "H238 1.48, H237 1.48, H236 1.48, C232 1.87", "H236": "Si231 1.48"}, "bader_charges_e": {"Si231": 2.81, "H236": -0.7}, "homo_lumo_gap_eV": {"r²SCAN+rVV10": 8.06, "HSE06-D3(BJ)": 8.33}}, {"state": "the path's start", "is": "a minimum", "energy_eV": -0.26, "lengths_Å": {"Si231–Si18": 4.05, "H236–Si19": 3.73, "Si231–H236": 1.49}, "bonded_neighbours_Å": {"Si18": "C2 1.87, C1 1.87, C46 1.88", "Si19": "C3 1.87, C2 1.87, C47 1.88", "Si231": "H238 1.49, H236 1.49, H237 1.49, C232 1.87", "H236": "Si231 1.49"}, "bader_charges_e": {"Si18": 2.16, "Si19": 2.15, "Si231": 2.81, "H236": -0.71, "sum over the atoms from the gas": -0.03}, "moments_muB": {"cell": 2.0, "Si19": 0.59, "Si18": 0.55, "C2": 0.11}, "gap_eV": {"r²SCAN+rVV10": 1.65, "HSE06-D3(BJ)": 2.09}, "dipole_e_Å": 2.5}, {"state": "the saddle", "is": "a saddle", "energy_eV": -0.19, "lengths_Å": {"Si231–Si18": 3.18, "H236–Si19": 2.32, "Si231–H236": 1.54}, "angles_deg": {"H236–Si231–Si18": 60, "Si231–H236–Si19": 162}, "imaginary_wavenumber_per_cm": 138, "bonded_neighbours_Å": {"Si18": "C2 1.87, C1 1.87, C46 1.89", "Si19": "C2 1.86, C3 1.87, C47 1.88", "Si231": "H238 1.49, H237 1.50, H236 1.54, C232 1.88", "H236": "Si231 1.54"}, "bader_charges_e": {"Si18": 2.15, "Si19": 2.21, "Si231": 2.7, "H236": -0.69, "sum over the atoms from the gas": -0.12}, "moments_muB": {"cell": 0.0, "Si19": 0.41, "Si18": -0.39}, "gap_eV": {"r²SCAN+rVV10": 1.57, "HSE06-D3(BJ)": 1.94}, "dipole_e_Å": 2.44}, {"state": "the path's end", "is": "a minimum", "energy_eV": -2.91, "lengths_Å": {"Si231–Si18": 2.39, "H236–Si19": 1.49, "Si231–H236": 3.27}, "bonded_neighbours_Å": {"Si18": "C1 1.88, C2 1.88, C46 1.90, Si231 2.39", "Si19": "H236 1.49, C3 1.86, C2 1.87, C47 1.88", "Si231": "H237 1.49, H238 1.49, C232 1.89, Si18 2.39", "H236": "Si19 1.49"}, "bader_charges_e": {"Si18": 2.26, "Si19": 2.88, "Si231": 1.99, "H236": -0.71, "sum over the atoms from the gas": -0.84}, "gap_eV": {"r²SCAN+rVV10": 3.28, "HSE06-D3(BJ)": 3.89}, "dipole_e_Å": 2.49}]}, "structures": {"about": "Positions in Å of the reacting groups and the atoms that hold them, with the vacuum along +z. The slab is periodic in its plane, so two bonded atoms may be printed a cell apart. The minima and saddles are r²SCAN+rVV10's.", "the path's start": "C1 1.53 9.73 13.12; C2 4.61 9.72 13.13; C3 7.69 9.73 13.13; Si18 3.07 8.87 12.50; Si19 6.15 8.86 12.50; C46 3.08 8.88 10.62; C47 6.15 8.88 10.62; Si231 3.20 5.47 14.70; C232 2.37 6.73 15.79; H233 3.01 7.01 16.63; H234 2.15 7.64 15.22; H235 1.43 6.34 16.18; H236 4.51 5.96 14.19; H237 3.46 4.22 15.47; H238 2.34 5.11 13.54", "the saddle": "C1 1.53 9.74 13.13; C2 4.61 9.72 13.13; C3 7.70 9.73 13.13; Si18 3.07 8.87 12.52; Si19 6.16 8.88 12.51; C46 3.07 8.88 10.63; C47 6.15 8.88 10.63; Si231 3.92 6.36 14.28; C232 3.14 7.30 15.71; H233 3.86 7.98 16.16; H234 2.28 7.88 15.39; H235 2.82 6.60 16.48; H236 4.97 7.14 13.48; H237 4.79 5.31 14.90; H238 2.92 5.59 13.49", "the path's end": "C1 1.53 9.75 13.12; C2 4.62 9.74 13.13; C3 7.69 9.75 13.12; Si18 3.07 8.84 12.55; Si19 6.16 8.88 12.51; C46 3.07 8.86 10.65; C47 6.15 8.87 10.63; Si231 3.07 6.87 13.90; C232 3.04 7.49 15.68; H233 3.92 8.11 15.90; H234 2.15 8.09 15.87; H235 3.04 6.65 16.37; H236 6.17 7.48 13.03; H237 4.27 5.99 13.75; H238 1.90 5.96 13.72"}, "notes_on_the_results": {"doubts": ["One of the potential's lowest adsorbed complexes reacted as DFT relaxed it, by this step or another, so there may be a way with no barrier, or a deeper well before the saddle.", "The total spin changes between the path's start and the saddle. The crossing between the spin states wasn't calculated, and may lie higher or slow the step.", "The single point of the surface before the step has a force of 0.11 eV/Å, where the run that made its structure had 0.02.", "The program warned of the electronic state or energy of the surface before the step (changed order).", "The program warned of the electronic state or energy of the saddle (changed order)."]}, "run_times": ["relaxations with the learned potential PET-MAD and D3(BJ) (230 atoms): 50 s on 8 vCPUs (Intel Xeon).", "r²SCAN+rVV10 relaxation in our DFT code, with the learned potential PET-MAD choosing the steps, 8 runs (230 to 238 atoms): 115 to 1,839 s each on 16 vCPUs (AMD EPYC, Intel Xeon).", "r²SCAN+rVV10 single point in our DFT code, with a search for lower electronic states, 11 runs (230 to 238 atoms): 307 to 679 s each on 16 vCPUs (AMD EPYC, Intel Xeon).", "search for the step's paths with the learned potential PET-MAD and D3(BJ) (238 atoms): 2,127 s on 16 vCPUs (Intel Xeon).", "r²SCAN+rVV10 relaxation of a molecule in our DFT code, with the learned potential PET-MAD choosing the steps (8 atoms): 19 s on 8 vCPUs (AMD EPYC).", "r²SCAN+rVV10 single point of a molecule in our DFT code, with a search for lower electronic states (8 atoms): 18 s on 8 vCPUs (AMD EPYC).", "r²SCAN+rVV10 search for saddles and their ends in our DFT code, with the learned potential PET-MAD choosing the steps (238 atoms): 16,761 s on 16 vCPUs (Intel Xeon).", "rev-vdW-DF2 single point of a molecule in our DFT code, with a search for lower electronic states (8 atoms): 14 s on 8 vCPUs (AMD EPYC).", "RPBE single point of a molecule in our DFT code, with a search for lower electronic states (8 atoms): 9 s on 8 vCPUs (AMD EPYC).", "HSE06-D3(BJ) single point of a molecule in our DFT code, with a search for lower electronic states (8 atoms): 14 s on 8 vCPUs (AMD EPYC).", "ωB97M-V single point of a molecule in our DFT code, with a search for lower electronic states (8 atoms): 40 s on 8 vCPUs (AMD EPYC).", "rev-vdW-DF2 single point in our DFT code, with a search for lower electronic states (230 atoms): 320 s on 16 vCPUs (AMD EPYC).", "RPBE single point in our DFT code, with a search for lower electronic states (230 atoms): 215 s on 16 vCPUs (AMD EPYC).", "HSE06-D3(BJ) single point in our DFT code, with a search for lower electronic states (230 atoms): 30 s on one H200.", "ωB97M-V single point in our DFT code, with a search for lower electronic states (230 atoms): 106 s on one H200.", "rev-vdW-DF2 single points on 3 structures in our DFT code, with a search for lower electronic states (238 atoms): 658 s on 16 vCPUs (AMD EPYC).", "RPBE single points on 3 structures in our DFT code, with a search for lower electronic states (238 atoms): 606 s on 16 vCPUs (AMD EPYC).", "HSE06-D3(BJ) single points on 3 structures in our DFT code, with a search for lower electronic states (238 atoms): 3,226 s on 16 vCPUs (AMD EPYC).", "a run of our DFT code that needed more memory (238 atoms): 3,861 s on 16 vCPUs (Intel Xeon).", "ωB97M-V single points on 3 structures in our DFT code, with a search for lower electronic states (238 atoms): 18,286 s on 32 vCPUs (AMD EPYC 9755).", "r²SCAN+rVV10 force constants by finite differences in our DFT code, 4 runs (230 to 238 atoms): 3,853 to 6,765 s each on 16 vCPUs (AMD EPYC, Intel Xeon).", "r²SCAN+rVV10 force constants by finite differences in our DFT code (8 atoms): 98 s on 8 vCPUs (AMD EPYC)."]}